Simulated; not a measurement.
{"series": "Ga through sheets with a six-atom hole (one ring) whose 6 rim atoms each carry one H", "what_changes": "the sheet", "about": "These values are gathered from the members' own records, and the series may have further members that aren't given here. A pair of members is compared in the methods that have both. The methods disagree on it if two put it in opposite orders, each by more than any stated margin, and it's otherwise too close to tell if one is within that margin. Signs are counted likewise. A percentage is null where the mean size is within the margin. Agreement between methods doesn't show that they're right.", "quantities": [{"quantity": "the barrier for one neutral atom to pass through, from where it lands on the upper face (0 where it falls into the opening; a low one can hide a deep trap, as it leaves out the energy to get away), in eV", "methods_and_checks": ["Plane-wave PAW DFT in our DFT code, on a neutral, free-standing sheet. r²SCAN+rVV10 (in TaS₂ and NbS₂, rev-vdW-DF2) relaxed the minima and paths, which the learned potential PET-MAD-S 1.6 proposed, and the other functionals are single points at its structures. The barriers are unchecked, as we found no measured one for a metal's passage through a known opening. Against related measurements, mostly on supported sheets or bulk crystals, r²SCAN+rVV10 missed two of our marks. Taking a top under the free atom's energy plus 0.3 eV as passable, it gave 4 of 5 reported outcomes (3 of them inferred with DFT's help), but not the only one that was blocked, Au at bilayer silica. For K on graphene it gave a binding 46% (0.46 eV) stronger, and a height just over 7% lower, than those on graphite, against marks of 25% and 7%. It met our marks on 6 bond lengths in graphene's holes (1.2% off on average; 4 are EXAFS fits of N-doped carbon powders) and on adatoms' sites and magnetism (5 of 6 right, but not Co's site). The search can miss a lower path or minimum. A second one, with other random starts and twice the effort, moved 5 of 58 random cases' barriers by over 0.1 eV: one down by 0.4 eV (53%), and four up by 8 to 14%. Another learned potential led DFT to a barrier over 0.1 eV lower in 2 of 27 (by 4 to 5%), and to such a deeper minimum in 1 of 28 (by 7% of its binding). Cells about twice as large moved 10 barriers by 0.05 eV on average (1.5% of their mean, but 45% of the smallest), and their binding energies by up to 7%, though the cases that depend most on the k-mesh weren't among them. In 4 cases VASP, on the same structures, differed by up to 0.02 eV in the barrier (at most 8%) and up to 0.13 eV in the binding energy (29% of that one)."], "members": [{"member": "graphene", "r²SCAN+rVV10": 1.77, "HSE06+rVV10": 1.88, "rev-vdW-DF2": 1.8, "RPBE": 1.77}, {"member": "monolayer h-BN", "r²SCAN+rVV10": 1.02, "HSE06+rVV10": 1.14, "rev-vdW-DF2": 1.04, "RPBE": 0.98}], "agreement": {"margin": 0.1, "all methods": {"on_each_member's_sign": {"agree": 2, "disagree": 0}, "on_each_pair's_order": {"agree": 1, "disagree": 0}}, "HSE06+rVV10 against r²SCAN+rVV10": {"on_each_member's_sign": {"agree": 2, "disagree": 0}, "on_each_pair's_order": {"agree": 1, "disagree": 0}, "mean_difference": 0.115, "mean_absolute_difference_as_percent_of_the_mean_size": 8.2, "mean_absolute_difference_in_changes_between_members_as_percent_of_their_mean_size": 1.3}, "rev-vdW-DF2 against r²SCAN+rVV10": {"on_each_member's_sign": {"agree": 2, "disagree": 0}, "on_each_pair's_order": {"agree": 1, "disagree": 0}, "mean_difference": 0.025, "mean_absolute_difference_as_percent_of_the_mean_size": 1.8, "mean_absolute_difference_in_changes_between_members_as_percent_of_their_mean_size": 1.3}, "RPBE against r²SCAN+rVV10": {"on_each_member's_sign": {"agree": 2, "disagree": 0}, "on_each_pair's_order": {"agree": 1, "disagree": 0}, "mean_difference": -0.02, "mean_absolute_difference_as_percent_of_the_mean_size": 1.4, "mean_absolute_difference_in_changes_between_members_as_percent_of_their_mean_size": 5.3}}}, {"quantity": "the atom's binding energy in the deepest minimum that was found at the opening with the sheet's atoms in their places, from the free atom (positive where it binds), in eV", "methods_and_checks": ["Plane-wave PAW DFT in our DFT code, on a neutral, free-standing sheet. r²SCAN+rVV10 (in TaS₂ and NbS₂, rev-vdW-DF2) relaxed the minima and paths, which the learned potential PET-MAD-S 1.6 proposed, and the other functionals are single points at its structures. The barriers are unchecked, as we found no measured one for a metal's passage through a known opening. Against related measurements, mostly on supported sheets or bulk crystals, r²SCAN+rVV10 missed two of our marks. Taking a top under the free atom's energy plus 0.3 eV as passable, it gave 4 of 5 reported outcomes (3 of them inferred with DFT's help), but not the only one that was blocked, Au at bilayer silica. For K on graphene it gave a binding 46% (0.46 eV) stronger, and a height just over 7% lower, than those on graphite, against marks of 25% and 7%. It met our marks on 6 bond lengths in graphene's holes (1.2% off on average; 4 are EXAFS fits of N-doped carbon powders) and on adatoms' sites and magnetism (5 of 6 right, but not Co's site). The search can miss a lower path or minimum. A second one, with other random starts and twice the effort, moved 5 of 58 random cases' barriers by over 0.1 eV: one down by 0.4 eV (53%), and four up by 8 to 14%. Another learned potential led DFT to a barrier over 0.1 eV lower in 2 of 27 (by 4 to 5%), and to such a deeper minimum in 1 of 28 (by 7% of its binding). Cells about twice as large moved 10 barriers by 0.05 eV on average (1.5% of their mean, but 45% of the smallest), and their binding energies by up to 7%, though the cases that depend most on the k-mesh weren't among them. In 4 cases VASP, on the same structures, differed by up to 0.02 eV in the barrier (at most 8%) and up to 0.13 eV in the binding energy (29% of that one)."], "members": [{"member": "graphene", "r²SCAN+rVV10": 1.16, "HSE06+rVV10": 1.12, "rev-vdW-DF2": 1.16, "RPBE": 0.67}, {"member": "monolayer h-BN", "r²SCAN+rVV10": 0.62, "HSE06+rVV10": 0.56, "rev-vdW-DF2": 0.58, "RPBE": 0.17}], "agreement": {"margin": 0.1, "all methods": {"on_each_member's_sign": {"agree": 2, "disagree": 0}, "on_each_pair's_order": {"agree": 1, "disagree": 0}}, "HSE06+rVV10 against r²SCAN+rVV10": {"on_each_member's_sign": {"agree": 2, "disagree": 0}, "on_each_pair's_order": {"agree": 1, "disagree": 0}, "mean_difference": -0.05, "mean_absolute_difference_as_percent_of_the_mean_size": 5.6, "mean_absolute_difference_in_changes_between_members_as_percent_of_their_mean_size": 3.7}, "rev-vdW-DF2 against r²SCAN+rVV10": {"on_each_member's_sign": {"agree": 2, "disagree": 0}, "on_each_pair's_order": {"agree": 1, "disagree": 0}, "mean_difference": -0.02, "mean_absolute_difference_as_percent_of_the_mean_size": 2.2, "mean_absolute_difference_in_changes_between_members_as_percent_of_their_mean_size": 7.4}, "RPBE against r²SCAN+rVV10": {"on_each_member's_sign": {"agree": 2, "disagree": 0}, "on_each_pair's_order": {"agree": 1, "disagree": 0}, "mean_difference": -0.47, "mean_absolute_difference_as_percent_of_the_mean_size": 52.8, "mean_absolute_difference_in_changes_between_members_as_percent_of_their_mean_size": 7.4}}}]}